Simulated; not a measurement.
{"formula": "K2MnZr3S8", "space_group": "R3m", "property": "Bader charges", "method": {"name": "r²SCAN+rVV10, with Bader's analysis of the density", "program": "our DFT code", "known_error": "In our tests on over 100 crystals, our DFT code's and VASP's mean charges of an element differed by 0.01 e in the median, and by about 0.3 e at most, in perchlorates, where our DFT code's match a calculation with all the electrons."}, "notes": ["Sites are numbered by element in the order of the structure's list, and are given only where an element's atoms differ by 0.05 e or more.", "A Bader charge is not an oxidation state: in a salt it's usually smaller, and in an alloy it also counts how the atoms share the space.", "Our own script averages the atoms' charges, and gives any maximum of the density on a bond between two like atoms of a non-metal or metalloid to those atoms.", "The remaining notes are on the crystal's structure and ground state.", "Without a U, the gap in r²SCAN+rVV10 of a compound with moments on an open d shell can be several times too narrow.", "r²SCAN+rVV10 can choose the wrong magnetic order, or give one to a crystal that really has none."], "values": {"mean_charges_e": {"K": 0.85, "Mn": 1.29, "Zr": 2.21, "S": -1.2}, "charges_of_unlike_sites_e": {"S1": -1.2, "S2": -1.16, "S3": -1.23, "S4": -1.19}, "mean_basin_volumes_Å3": {"K": 22.5, "Mn": 11.6, "Zr": 12.3, "S": 31.3}}, "structure": {"cell": {"a": 7.421, "c": 23.471}, "sites": [["K", "3a", 0, 0, 0], ["K", "3a", 0, 0, 0.3486], ["Mn", "3a", 0, 0, 0.5045], ["Zr", "9b", 0.1642, 0.8358, 0.8321], ["S", "3a", 0, 0, 0.2243], ["S", "3a", 0, 0, 0.769], ["S", "9b", 0.165, 0.835, 0.1055], ["S", "9b", 0.1698, 0.8302, 0.5608]], "relaxed_in": "r²SCAN+rVV10", "starting_structure": "a calculated one from the Alexandria database"}, "ground_state": {"method": "r²SCAN+rVV10", "program": "our DFT code", "energy_above_hull_meV_per_atom": 21, "magnetic_order": "antiferromagnetic"}, "notes_on_the_results": {"notes": ["The basins leave out 8% of the cell, where the density is under 0.001 electrons per bohr³."]}, "run_times": {"this_property": ["Our DFT code, r²SCAN+rVV10 single point with Bader charges (28 atoms, 64 k-points, spin-polarised): 1.8 min on 16 vCPUs (Intel Xeon)."]}}